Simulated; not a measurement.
{"formula": "Ba3Bi2O6", "space_group": "I4/mmm", "property": "large polarons", "method": {"name": "r²SCAN, by Fröhlich's model and Feynman's solution of it, from the band masses, the Born charges and the vibrations at Γ", "program": "dft", "known_error": "In our tests on six simple semiconductors and halides, the electrons' coupling lay within 20% of the value that follows from measurements in five (listed by Devreese, arXiv:cond-mat/0004497) and was half of it in CuCl (whose measured phonon we took from memory), and holes, edges of d or f bands and compounds of Pb, Bi or Po weren't tested."}, "notes": ["Spin–orbit coupling is left out. Where an edge is made of the levels of Bi, other than s levels, it can change that carrier's mass severalfold, and the other values change with the mass.", "Masses are in electron masses, at the polar phonons' energy from each band edge, and α is the Fröhlich coupling. The model leaves out short-range forces, which can trap a carrier whatever its α.", "Here k is in the reciprocal vectors of the cell that is given."], "caution": "Some of these results are doubtful; see the notes after them.", "values": {"electron_frohlich_coupling": 2.39, "electron_polaron_binding_meV": 119, "electron_polaron_mass_m_e": 1.1, "hole_frohlich_coupling": 1.59, "hole_polaron_binding_meV": 78, "hole_polaron_mass_m_e": 0.4, "mean_longitudinal_polar_phonon_meV": 50}, "structure": {"cell": {"a": 4.569, "c": 20.377}, "sites": [["Ba", "2a", 0, 0, 0], ["Ba", "4e", 0, 0, 0.1808], ["Bi", "4e", 0, 0, 0.4067], ["O", "4e", 0, 0, 0.3041], ["O", "8g", 0, 0.5, 0.0927]], "relaxed_in": "r²SCAN", "starting_structure": "a calculated one, made by putting other elements into a structure from the Materials Project or the Crystallography Open Database and relaxing it with the learned potential PET-OMat"}, "ground_state": {"method": "r²SCAN", "program": "dft", "energy_above_hull_meV_per_atom": 42, "magnetic_order": "none"}, "notes_on_the_results": {"notes": ["ε∞ is 5.70 and ε₀ is 78.0, and 1/ε∞ − 1/ε₀, as a mean over directions, is 0.160. The longitudinal polar modes that screen most lie between 26 and 75 meV.", "Electrons, at a point near k = (0.35, 0.35, 0): the conductivity mass is 0.61, and α uses ⟨√m⟩² = 0.74. Summed over the polar modes, α is 2.39, and with a mean phonon of 48 meV the length √(ħ/2mω) is 10.3 Å. The polaron is bound by 119 meV, and its mass is 1.1. With the band's anisotropy, the coupling is taken to add to the polaron's mass as α = 2.89 would in a round band. By direction and band, the masses run from about 0.39 to 3.8 or more, so one mass stands for them only roughly.", "Holes, at the zone-boundary point k = (0.5, 0.5, 0): the conductivity mass is 0.26, and α uses ⟨√m⟩² = 0.32. Summed over the polar modes, α is 1.59, and with a mean phonon of 48 meV the length √(ħ/2mω) is 15.7 Å. The polaron is bound by 77.6 meV, and its mass is 0.40. With the band's anisotropy, the coupling is taken to add to the polaron's mass as α = 2.25 would in a round band. By direction and band, the masses run from about 0.14 to 2.7 or more, so one mass stands for them only roughly.", "With so narrow a calculated gap, ε∞ and a light band's mass can be far off, and the polarons' values with them.", "The remaining notes are on the crystal's structure and ground state.", "The crystal lies 42 meV per atom above another structure of this formula, one built by analogy with a form of Ba₃Sb₂O₆, in space group P-1.", "At its size, the gap in r²SCAN is typically 20 to 40% too narrow, by our tests, and can be under half the real one."]}, "run_times": {"this_property": ["r²SCAN DFPT Γ-point phonons, permittivity and Born charges with their ground state (11 atoms, 100 k-points, further k-points of its own for the field's response): 53 s on 16 vCPUs (AMD EPYC).", "r²SCAN DFPT Γ-point phonons with their ground state (11 atoms, 512 k-points): 86 s on 16 vCPUs (AMD EPYC).", "r²SCAN single point with band energies (11 atoms, 100 k-points, bands at 92 k-points): 13 s on 16 vCPUs (AMD EPYC).", "r²SCAN single point with band energies, 2 runs (11 atoms, 100 k-points): 11 s (bands at 1 k-point) and 17 s (bands at 42 k-points) on 4 vCPUs (AMD EPYC).", "Together these used 42 vCPU-minutes."]}}